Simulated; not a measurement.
{"film": "amorphous In–Ga–Zn oxide (In:Ga:Zn = 1:1:4)", "defect": "a doubly ionised oxygen vacancy", "series": "Oxygen vacancies in whole cells of amorphous In–Ga–Zn oxides, from film to film", "method": "Plane-wave PAW DFT in our DFT code, at the one k-point (¼, ¼, ¼) and at the film's own fixed lattice. r²SCAN found the structures, with the middle of a smooth cutoff at 330 eV in the searches and then at 540 eV. HSE06, DD-PBE0 and HISS are single points at those structures, at 510 eV. DD-PBE0 has 1/ε∞ = 0.272 of exact exchange, by the film's calculated ε∞, and HISS is a double range-separated hybrid. An even number of electrons was relaxed without spin, and then tested for a lower magnetic state in r²SCAN, but not in the hybrids. \"HSE06, relaxed\" has each structure converged again in HSE06. The search alone was at the k-point (½, ½, ½). A site is named by the metals about its O in the perfect film. A vacancy's site is the O's place that is left over when all O are matched to those by the least movement. The vacancy was relaxed at every O, and again with each near O halfway into it. Further starts came from a learned potential, which relaxed nine hard shakes at every O, and annealed the 16 lowest sites for 16 ps at up to 900 K. The neutral vacancy was relaxed at every O and about the lowest ionised forms, with metals drawn together, but had no anneal of its own, which may raise the level. A neutral form counts only if it keeps its electrons, though one that gives them to the conduction band may lie lower. A minimum or a hop wasn't kept if its atoms that move over 0.5 Å (16 or more, for a neutral form) form a chain across the cell, and so join their own images. A glass can relax for good when it's disturbed. So at low or limiting minima the defect was undone and the film relaxed, and any gain of over 0.05 eV was added back there, and at each minimum that is nearer to that film than to the first. That test can miss a gain, so a low site may still owe some of its depth to one. It can also find a gain that a form hadn't taken, which puts that form too high. A vacancy's O was put back in its own place and in other holes, 24 of them for the lowest sites. A minimum's chain across the cell was counted from the first film. But once the search had ended, up to two refused minima of charge +2 were tested further, if they lay over 0.05 eV under the lowest and had no chain as counted from a film that had relaxed for good. Each was kept if it stayed that low after more tests for a gain, and also after allowing for its change against plain vacancies in a cell four times as large. A gain that those tests found was also added back at any kept minimum that is nearer to its film than to every earlier one. The table's energies are r²SCAN single points at 540 eV on the search's structures. An O's lowest minimum may also be one that the search for hops came upon, and the low sites were searched hardest. The cell's lowest were relaxed again at 540 eV. A linear fit of ours, of the hybrids' energies to interatomic distances, then picked any further minima of charge +2 that a hybrid might put under the lowest, and up to three of those were converged too. One was passed over if it lay in another relaxed film, or if its own or a neighbour's undoing showed a gain in r²SCAN, or by that fit one of over half its depth in a hybrid. No value is the fit's. A formation energy has the Fermi level at the same method's conduction edge, with the atoms at rest, counts O from ½O₂ and H from ½H₂, and has Kumagai and Oba's correction for a charge's images, as the mean over the cell's converged structures at that charge. The level is the Fermi level at which the lowest forms that were found at the two charges tie, wherever they lie in the cell. It's counted from that edge, so one in the gap is negative. Lengths, charges and harmonic wavenumbers are r²SCAN's. In, Ga and Zn count as bonded to O within 2.65, 2.35 and 2.5 Å, and to H within 2.45, 2.2 and 2.25. A bond to O is broken or made if it passes that by 0.15 Å on both sides.", "film's_making": "The film is modelled by 6 cubic, periodic and stoichiometric cells of 156 atoms, with no surface and no hydrogen of their own. A learned potential cooled each from a melt, at 10 K/ps from 1,900 to 700 K, at no pressure. 2 more of this film's cells were dropped for beginning to crystallise. r²SCAN relaxed the cells to zero pressure, though a cube keeps a shear stress of about 1 GPa, and aged them: it put a vacancy (neutral, and +2) or a proton at each O, or a hydride beside each metal atom, relaxed, undid that and relaxed again, and kept any form that was over 0.04 eV lower with no O–O or metal–metal bond. A wider search can still find lower ones. A sputtered or ALD film isn't made so, and its structure may differ.", "known_errors": "In six cells of different compositions, r²SCAN's search for the ionised vacancy went on with more starts at every O, about 65% more hops and a longer anneal at 1,000 K, which lowered the lowest site in two, by 0.05 and 0.15 eV (2 and 10% of the long-range barrier). None of those cells was of lowered density. A minimum that is nearer to several relaxed films than to the first takes the greatest of their gains, which may be too much. At the search's own sites every method takes r²SCAN's gain, which the lowest has in about a third of the cells. Some of a site's depth in a hybrid may be a gain of the film's that r²SCAN lacks. The remaining tests were of defects at single sites in such films. Forms in five compositions were relaxed again in cells eight times as large, in r²SCAN at the lower cutoff and with no new search. Some bare vacancies then gave their electrons to the band, and fell by 0.4 to 1.5 eV (30% of r²SCAN's gap or more), so the small cell can hold forms that a film wouldn't. They were all three neutral ones whose filled level lay within 0.3 eV of the conduction edge, three of 13 from there to 0.7, and seven of nine at +1 within 0.6, but none of 13 deeper forms. With electrons kept at the defect, 39 levels moved by 0.05 eV (root mean square; 4% of that gap), and 81 formation energies by 0.06, but 20 others, in which more than five atoms move over 0.5 Å, by 0.18 (15%). At the same structures, 16 r²SCAN levels differed in VASP by 0.04 eV, and 40 formation energies by 0.07 (root mean squares; 3 and 5% of the gap). From each method's conduction edge, 29 levels lay on average 0.57 eV higher in r²SCAN than in the RPA with G₀W₀'s edge, and 0.40 higher in HSE06 (19 and 14% of G₀W₀'s gap). DD-PBE0's and HISS's differed from the RPA's by 2 and 5% of it (root mean squares), though their gaps are 17% wider.", "lab_check": "We found no measured thermodynamic level or formation energy of this defect in an amorphous film, so those and their trends with composition are unchecked. In crystalline ZnO, each method makes the vacancy deep, with no stable +1 charge, as is observed. Its filled level's depth there was 32% (1.0 eV) less than its absorption peak's energy in HSE06, which misses our bar of 0.8 eV, and 9 to 11% less in DD-PBE0 and HISS. With no bar set, 53 neutral vacancies' filled levels in amorphous InGaZnO₄ were compared with the mean optical depths of states in two sorts of transistor, which were put down to vacancies only by comparison with DFT. On average HSE06's were 17 and 31% too shallow, DD-PBE0's 36 and 13% too deep, and HISS's within 15%. HSE06's gap of amorphous InGaZnO₄ is 21% under measured ones, and DD-PBE0's and HISS's are 8 to 9% over.", "cell": {"name": "cell 2", "atoms": "In12 Ga12 Zn48 O84", "side_Å": 12.43, "film's_density_g/cm³": 5.7, "defects_per_cm³": "5e+20"}, "table_in_r²SCAN": {"columns": "the O that was taken out and its metals; after a plain relaxation, the O whose place is vacant, the furthest move of an atom in Å and the energy; and the energy of the lowest minimum that was found with the first O's place vacant. Energies are in eV, over the table's lowest.", "rows": ["72 InZn3 72 1.3 1.05 1.04", "73 InGaZn 73 1.6 0.81 0.52", "74 GaZn3 74 0.9 0.89 0.40", "75 Zn4 86 2.6 0.50 2.09", "76 Zn3 76 0.8 1.78 1.78", "77 GaZn3 148 1.5 1.06 0.77", "78 InGaZn2 78 1.2 1.56 1.38", "79 InZn3 79 0.6 1.70 1.70", "80 InZn3 80 0.7 1.63 1.48", "81 Ga2Zn2 131 1.4 1.79 0.39", "82 InZn3 82 0.5 1.41 1.41", "83 Zn3 83 0.9 2.07 1.16", "84 InZn3 84 0.9 1.09 1.07", "85 Zn4 85 0.6 1.89 1.64", "86 InZn3 86 1.1 0.50 0.45", "88 GaZn3 88 1.5 2.53 2.53", "89 Ga2Zn2 89 0.9 4.54 3.82", "90 Zn4 90 0.9 1.34 1.34", "91 Zn4 91 1.1 1.64 1.60", "92 In2GaZn 92 0.7 1.18 1.18", "93 Zn4 93 0.7 2.35 2.35", "94 InGaZn2 94 1.3 1.09 1.09", "95 Zn4 95 0.8 2.55 2.55", "96 In2Zn 96 0.6 1.37 1.37", "98 InGaZn2 98 0.9 2.31 2.29", "99 In2Zn2 99 0.7 2.24 1.63", "100 In2Zn2 100 0.9 1.25 0.79", "101 GaZn2 101 1.3 1.97 1.46", "103 In2Zn2 103 0.9 1.32 1.30", "104 Ga2Zn2 104 0.9 3.70 3.70", "105 Ga2Zn2 74 1.8 1.29 none", "106 Zn4 106 0.5 1.86 1.86", "107 InGaZn2 107 1.4 0.72 0.72", "108 In2Zn 108 1.0 1.04 0.97", "109 InZn3 109 1.8 1.41 1.41", "110 Zn4 110 1.0 1.88 1.80", "111 In3Zn 113 2.4 0.67 0.96", "112 Zn3 107 1.7 1.47 1.09", "113 In3Zn 113 1.2 0.67 0.46", "114 GaZn2 114 0.8 2.27 2.27", "115 InZn3 115 0.5 2.29 2.09", "116 Zn4 116 0.8 1.17 1.17", "117 InZn3 117 0.9 1.85 1.19", "118 GaZn3 118 1.0 1.05 0.83", "119 In2Zn2 119 0.8 1.13 1.12", "120 InZn3 120 1.2 2.12 1.54", "121 Zn3 121 0.8 0.77 0.75", "122 InGaZn2 122 1.1 1.38 1.38", "123 InGaZn2 123 1.0 1.89 1.80", "124 InGaZn 124 1.1 1.51 1.51", "125 InZn3 125 0.9 1.27 1.27", "126 InZn3 126 0.5 2.00 2.00", "127 InGaZn2 127 1.3 1.34 0.96", "128 Ga2Zn 128 1.1 0.70 0.67", "129 GaZn2 129 1.4 1.69 0.33", "130 In2Zn2 130 1.1 1.38 1.38", "131 Ga2Zn 131 1.2 0.48 0.40", "132 GaZn3 132 0.6 3.51 3.51", "133 Ga2Zn 128 1.8 0.77 2.22", "134 Zn4 144 2.4 1.46 4.95", "135 In2Zn 135 1.3 0.27 0.00", "136 InGa2 127 2.5 1.34 2.09", "137 InGaZn 119 2.6 1.13 none", "138 InZn3 92 1.6 1.52 none", "139 In3Zn 139 0.9 1.27 0.80", "140 In2Zn2 140 1.1 2.47 2.47", "141 GaZn3 141 0.9 2.62 2.62", "142 In2Zn2 86 1.8 0.50 1.01", "144 InZn3 144 1.0 0.81 0.36", "146 InGaZn 146 0.8 1.38 0.58", "147 InGaZn2 147 1.1 1.76 1.28", "148 GaZn3 148 1.5 1.06 0.63", "151 Ga2Zn 151 0.9 2.90 2.90", "152 Zn4 152 0.7 1.28 1.01", "153 Ga3 153 1.0 2.51 1.97", "154 In2Ga 154 1.0 1.50 1.50", "155 GaZn3 146 2.6 1.06 none"], "after_a_plain_relaxation": {"mean_eV": 1.55, "standard_deviation_eV": 0.75, "mean_by_metals_eV": {"In3Zn": "0.87 at 3 sites", "In2Zn": "0.89 at 3 sites", "InGaZn": "1.21 at 4 sites", "Ga2Zn": "1.21 at 4 sites", "In2Zn2": "1.47 at 7 sites", "InZn3": "1.48 at 14 sites", "InGaZn2": "1.51 at 8 sites", "Zn3": "1.52 at 4 sites", "Zn4": "1.63 at 11 sites", "GaZn3": "1.72 at 8 sites", "GaZn2": "1.98 at 3 sites", "Ga2Zn2": "2.83 at 4 sites"}}}, "O_whose_plain_relaxation_failed_or_spanned_the_cell": {"InZn3": 3, "In2Zn2": 1, "InGaZn2": 1, "InGa2Zn": 1, "Zn3": 1}, "cell's_gap_eV": {"r²SCAN": 1.26, "HSE06": 2.4, "DD-PBE0": 3.3, "HISS": 3.3, "HSE06, relaxed": 2.43}, "lowest_at_charge_+2": [{"site": "O 135 (In2Zn)", "its_metals_in_the_perfect_film_(and_how_many_O_each_has)": "Zn at 1.95 Å (4 O), In at 2.04 Å (5 O), In at 2.10 Å (6 O)", "film's_change": {"furthest_move": "O by 1.63 Å", "move_over_0.5_Å": "10 O and 2 Zn", "bonds_broken": "2 In–O and 7 Zn–O", "bonds_made": "2 In–O and 7 Zn–O"}, "atoms_within_3.5_Å_xyz": "O -1.40 1.10 -0.26; O 1.00 0.46 1.55; Zn -1.63 -0.64 -0.93; In 0.65 -1.60 1.24; In 0.29 2.12 0.31; O -0.63 -2.28 -0.48; O 1.45 1.85 -1.68; O -1.34 -1.74 2.05; O -1.19 -0.36 -2.78; O 3.17 0.09 -0.40; Ga 2.86 0.85 1.24; In 0.74 0.52 -3.13; O 1.88 -2.86 0.03", "formation_energy_eV": {"r²SCAN": 1.86, "HSE06": 1.97, "DD-PBE0": 2.73, "HSE06, relaxed": 2.0}, "notes": ["Here or in a minimum beside it the film itself has relaxed for good, for which 0.61 eV, from the search, was added to every method's energy."]}, {"site": "O 135 (In2Zn)", "its_metals_in_the_perfect_film_(and_how_many_O_each_has)": "Zn at 1.95 Å (4 O), In at 2.04 Å (5 O), In at 2.10 Å (6 O)", "film's_change": {"furthest_move": "O by 1.27 Å", "move_over_0.5_Å": "10 O and 2 Zn", "bonds_broken": "1 In–O and 8 Zn–O", "bonds_made": "1 In–O and 7 Zn–O"}, "atoms_within_3.5_Å_xyz": "O -1.38 0.99 -0.02; Zn -1.60 -0.63 -0.92; O 1.05 0.47 1.65; In 0.32 2.11 0.35; In 0.72 -1.59 1.48; O -0.79 -2.45 -1.12; O 1.44 1.84 -1.65; O -1.33 -1.81 1.83; O -1.19 -0.23 -2.76; O 3.16 0.10 -0.36; Ga 2.90 0.86 1.28; In 0.74 0.56 -3.15; O 1.66 -2.94 0.29; Zn -2.23 -0.17 2.69", "formation_energy_eV": {"r²SCAN": 1.9, "HSE06": 2.0, "DD-PBE0": 2.76, "HSE06, relaxed": 2.04}, "notes": ["Here or in a minimum beside it the film itself has relaxed for good, for which 0.61 eV, from the search, was added to every method's energy."]}], "lowest_at_charge_0,_from_204_starts": [{"site": "O 144 (InZn3)", "trapped_electrons": {"of_the_highest_filled_level": "Zn with 2 O has 24% (and gains 0.66 e), Zn with 3 O has 16% (and gains 0.36 e)", "closest_of_those_metals": "Zn–Zn at 2.38 Å, against 2.95 in the perfect film"}, "film's_change": {"furthest_move": "O by 0.83 Å", "move_over_0.5_Å": "2 O", "bonds_broken": "2 Zn–O", "bonds_made": "2 In–O and 1 Zn–O"}, "atoms_within_3.5_Å_xyz": "Zn -1.16 0.01 0.98; Zn -0.08 -1.89 0.04; Zn -0.25 2.19 -0.54; In 2.14 0.18 1.17; O 1.49 2.02 0.27; O -0.61 1.18 -2.17; O 1.87 -1.82 0.45; O 0.42 -2.16 -1.81; O -2.71 1.03 0.31; Zn -2.54 0.97 -1.72; O -0.98 2.57 1.69; O -1.81 -1.00 2.58; O 1.14 1.04 2.93; In -0.67 -0.95 -3.15; In 2.43 -1.37 -1.87; O 3.34 0.21 -0.85", "formation_energy_eV": {"r²SCAN": 2.91, "HSE06": 2.72, "DD-PBE0": 2.76, "HISS": 3.06, "HSE06, relaxed": 2.71}}, {"site": "O 77 (GaZn3)", "trapped_electrons": {"of_the_highest_filled_level": "Ga with 3 O has 21% (and gains 0.72 e), Zn with 3 O has 19% (and gains 0.44 e)", "closest_of_those_metals": "Ga–Zn at 2.41 Å, against 3.17 in the perfect film"}, "film's_change": {"furthest_move": "Zn by 0.48 Å", "bonds_made": "1 Zn–O"}, "atoms_within_3.5_Å_xyz": "Ga -0.05 -1.40 -0.15; Zn -0.09 0.64 -1.43; Zn -1.63 1.10 1.33; O 0.31 -1.73 1.66; O -0.11 0.95 2.43; O 0.31 2.54 -1.10; O -1.80 -2.06 -0.70; Zn 1.68 0.08 2.34; O 2.60 1.31 1.01; O -1.91 0.57 -2.37; O 0.90 -2.85 -1.02; Zn -0.90 -0.89 2.99; O 1.02 0.45 -3.19; O -2.64 -0.45 2.23", "formation_energy_eV": {"r²SCAN": 2.99, "HSE06": 2.88, "DD-PBE0": 2.93, "HISS": 3.31, "HSE06, relaxed": 2.88}}], "level_(+2/0)_from_the_conduction_edge_eV": {"r²SCAN": 0.52, "HSE06": 0.38, "DD-PBE0": 0.02, "HISS": 0.19, "HSE06, relaxed": 0.35}, "notes": ["In the search, the defect was undone at 32 minima of charge +2, and gains of up to 0.61 eV were added back at 57 of all 502."], "run_times": ["rough r²SCAN relaxations of a search, in our DFT code, 103 runs (155 atoms): 101 to 1,650 s each on 4 vCPUs (AMD EPYC, Intel Xeon).", "relaxations with a learned potential, and not DFT, 2 runs (155 atoms): 59 to 69 s each on one shared H100.", "anneals by molecular dynamics, and relaxations with a learned potential, and not DFT, 2 runs (155 atoms): 325 to 418 s each on one shared H100.", "r²SCAN single points at the search's sites, with the search for lower states, in our DFT code, 6 runs (155 atoms): 21 to 78 s each on one H200.", "r²SCAN relaxation and single point, in our DFT code, 6 runs (155 to 156 atoms): 161 to 369 s each on 8 vCPUs (AMD EPYC, Intel Xeon).", "single points in HSE06, DD-PBE0, HISS, with the search for lower states, in our DFT code, 7 runs (155 atoms): 37 to 49 s each on one H100.", "HSE06 relaxation and single point, in our DFT code, 5 runs (155 atoms): 23 to 31 s each on one H100.", "single points in HSE06, DD-PBE0, HISS, with the search for lower states, in our DFT code, 12 runs (155 to 156 atoms): 34 to 65 s each on one H200.", "HSE06 relaxation and single point, in our DFT code, 5 runs (155 to 156 atoms): 18 to 22 s each on one H200.", "rough r²SCAN relaxations of a search, in our DFT code (156 atoms): 28 s on 8 vCPUs (AMD EPYC).", "single points in r²SCAN, HSE06, DD-PBE0, HISS, with the search for lower states, in our DFT code (156 atoms): 108 s on one H200.", "single points in HSE06, with the search for lower states, in our DFT code (156 atoms): 43 s on one H200.", "r²SCAN relaxation and single point, in our DFT code, 4 runs (155 atoms): 11 to 13 s each on one H200.", "the whole cell's rough r²SCAN force constants, by finite differences, in our DFT code, 10 runs (155 atoms): 94 to 139 s each on one H200.", "r²SCAN saddle search and single point, in our DFT code, 7 runs (155 atoms): 12 to 15 s each on one H200.", "HSE06 saddle search and single point, in our DFT code, 7 runs (155 atoms): 21 to 25 s each on one H200.", "r²SCAN saddle search and single point, in our DFT code, 2 runs (155 atoms): 214 to 347 s each on 8 vCPUs (AMD EPYC, Intel Xeon).", "HSE06 saddle search and single point, in our DFT code (155 atoms): 27 s on one H100.", "the whole cell's rough r²SCAN force constants, by finite differences, in our DFT code, 2 runs (155 atoms): 6,893 to 12,513 s each on 4 vCPUs (AMD EPYC, Intel Xeon).", "HSE06 saddle search and single point, in our DFT code (155 atoms): 992 s on 16 vCPUs (Intel Xeon).", "the molecule O₂ in each method, in our DFT code (2 atoms): 50 s on one H200.", "the whole cell's rough r²SCAN force constants, by finite differences, in our DFT code, 3 runs (155 atoms): 114 to 117 s each on one H100."]}